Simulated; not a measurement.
{"formula": "Ce3Au2Sb3", "space_group": "P6_3/mmc", "property": "magnetic ground state among collinear orders", "method": {"name": "r²SCAN+rVV10", "program": "dft", "known_error": "On compounds of Ce, Yb and the actinides in our tests, it told rightly whether a magnet has a net moment or is an antiferromagnet in 29 of 41, and gave moments to 30 of 43 that have no magnetic order. Its competing phases and elements may have used any of our builds. Put on one zero, their energies agreed within 0.13 meV per atom in nine of ten, but about one magnetic run in fifty ended in another state."}, "notes": ["The moments are spins alone, and a site's is that within a sphere whose radius is about 0.4 of its atom's shortest bond.", "A label such as Ce1 counts that element's sites, in the structure's order.", "r²SCAN leaves the 4f electron of trivalent Ce at the Fermi level, which can make an insulator a metal. A partly filled 4f shell has several states in r²SCAN, and a calculation can end in one that is up to 0.1 eV per atom above the lowest.", "r²SCAN+rVV10 can give a metal moments that are too large, or that the real one lacks, and can choose the wrong order.", "The moment on Ce is the spin alone, without the orbital moment, which opposes the spin and is usually larger."], "caution": "Some of these results are doubtful; see the notes after them.", "structure": {"cell": {"a": 4.618, "c": 24.166}, "sites": [["Ce", "2c", "1/3", "2/3", 0.25], ["Ce", "4f", "1/3", "2/3", 0.0759], ["Au", "4e", 0, 0, 0.1884], ["Sb", "2a", 0, 0, 0], ["Sb", "4f", "1/3", "2/3", 0.6535]], "relaxed_in": "r²SCAN+rVV10", "starting_structure": "a calculated one from the Materials Project"}, "values": {"magnetic_order": "antiferromagnetic", "kind_of_order_is_decided_in_this_method": false, "net_moment_μB_per_formula_unit": 0.0, "site_moments_μB": {"Ce1": [0.95, -0.95], "Ce2": [1.07, -1.07]}, "list_of_orders": null}, "ground_state": {"method": "r²SCAN+rVV10", "program": "dft", "energy_above_hull_meV_per_atom": 6}, "notes_on_the_results": {"notes": ["The magnetic order is undecided, since the lowest states are too close to rank with confidence. One of them has a net moment of 3.1 μB per formula unit, and the values are for another. Spins are parallel out to 4.21 Å, and opposed in 2/3 of the Ce2–Ce2 pairs at 4.53 Å and in 2/3 of the Ce1–Ce1 pairs at 4.62 Å. The spins form alternating (110) layers, 2.3 Å apart.", "This is the lowest state found from 12 collinear starts. With the full k-points, and relaxed only where that promised a gain, this state lies 1.2 meV per Ce below parallel spins. Relaxing this order promised next to no gain, so its structure is the one to which the parallel start relaxed.", "Two rougher runs on one structure, from the same starting spins, ended 43 meV per atom apart, probably in different states of the electrons, so the differences between the crystal's magnetic orders are in doubt.", "Its bands and formation energy have no values with spin–orbit coupling, since the run with it ended with other moments than the run without, which may or may not be the coupling's doing.", "The sizes of their spin moments in μB with the coupling, and in brackets without it, are: Ce 0.92 to 1.04 (0.95 to 1.07).", "The ground state leaves out spin–orbit coupling, which would change its few states at the Fermi level."]}}